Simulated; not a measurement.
{"formula": "Li2CdSiO4", "space_group": "Pmn2_1", "property": "spin–orbit splittings at the band edges", "method": {"name": "r²SCAN with spin–orbit coupling", "program": "dft", "known_error": "In our tests on 11 semiconductors with no atom heavier than tellurium, r²SCAN's split-off energies were typically 5% under the measured ones (in Carrier and Wei, arXiv:cond-mat/0403409), while its gaps are usually too narrow, and its spin splittings have had only one test against measurement (Sakano et al., arXiv:1205.3005)."}, "notes": ["The bands, and so the gap, were made self-consistent with spin–orbit coupling, with no atom moved.", "Coordinates of k are in the reciprocal axes of the conventional cell.", "The remaining notes are on the crystal's structure and ground state.", "The gap in r²SCAN is typically 20 to 30% too narrow, by our tests."], "structure": {"cell": {"a": 6.505, "b": 5.323, "c": 5.043}, "sites": [["Li", "4b", 0.2495, 0.1703, 0], ["Cd", "2a", 0, 0.3226, 0.4962], ["Si", "2a", 0, 0.6871, 0.0071], ["O", "2a", 0, 0.3854, 0.9329], ["O", "2a", 0, 0.7112, 0.3305], ["O", "4b", 0.2024, 0.8272, 0.8831]], "relaxed_in": "r²SCAN", "starting_structure": "a calculated one from the Materials Cloud three-dimensional crystals database, as copied in the data set Massive Atomic Diversity"}, "values": {"r²SCAN_gap_without_the_coupling_eV": 3.48, "r²SCAN_gap_with_the_coupling_eV": 3.48, "valence_top_at": "zone-boundary point k = (0.5, 0, 0.5)", "conduction_bottom_at": "Γ", "valence_spin_splitting_meV": 0, "conduction_spin_splitting_meV": 0, "conduction_spin_splitting_coefficient_α_eV_Å": "under 0.05"}, "ground_state": {"method": "r²SCAN", "program": "dft", "energy_above_hull_meV_per_atom": 0, "magnetic_order": "none"}, "notes_on_the_results": {"notes": ["Without the coupling, neither edge is a threefold level that lies clear of the other bands, so no split-off energy is given.", "Spins at the valence edge: the band's two branches lie within 1 meV of each other. At the zone-boundary point k = (0.5, 0, 0.5) the level is fourfold, or nearly, so no one linear coefficient describes it.", "Spins at the conduction edge: the band's two branches lie within 1 meV of each other. Near Γ they have no splitting that is linear in k, or one with a coefficient under 0.05 eV Å."]}, "run_times": {"this_property": ["r²SCAN+SOC single point with band energies (16 atoms, 72 k-points, with a search for the band edges over many further k-points): 34 s on 16 vCPUs (AMD EPYC)."]}}